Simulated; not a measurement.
{"material": "amorphous Ga₆₆Zn₁₈In₈Sn₈ oxide", "family": "amorphous oxide semiconductors", "design": {"base": "Ga", "second": "Zn", "second_percent": 18, "third": "In", "third_percent": 8, "fourth": "Sn", "fourth_percent": 8}, "nominal_atomic_percent": {"Ga": 26.94, "In": 3.27, "O": 59.18, "Sn": 3.27, "Zn": 7.35}, "method": "One cell of this glass, which learned potentials quenched from the melt and DFT then relaxed. One cell's values scatter about the glass's. Springs kept the hot anions from pairing. So fast a quench leaves more disorder than a real glass has, and the composition may really crystallise or unmix. VASP then calculated the cells in r²SCAN+rVV10 at one k-point, without spin. A cell counts as relaxed if no force is over 0.15 eV/Å. A learned potential proposes how the ions follow a strain or a field, and directions in which it slides are pinned. That can leave one cell's modulus a fifth too high. The moduli are Voigt's averages, an upper bound. Neighbours are counted within 1.32 times the cation's usual distance to its three nearest anions, and their means are over the cations. The mean bond length averages each kind of bond's median. The formation energy is from the elements' crystals and molecules, whose runs had their own cutoff and k-meshes, with no correction. The electrons' responses are plain r²SCAN's. ε∞ is from our DFT code, by perturbation theory on a 3×3×3 mesh, with the cells as VASP had relaxed them. The ions' part of κ is VASP's, with Born charges from a finite field at one k-point. The spectrum is VASP's, of independent electrons on a 3×3×3 mesh, with the empty bands raised by HSE06's shift. Tauc's line is fitted where α is 30,000 to 200,000 per cm, and no gap is given where it ends well below the cells' lowest transitions. The index is at 633 nm, from our DFT code's ε∞, with that spectrum's dispersion.", "check_against_measurements": {"summary": "Against measurements on dense films and bulk glasses of oxides and oxynitrides, this method's mean error, and its root-mean-square error in a change, were: density 1% low and 5% (45 cases); Young's modulus 18% low and 21% (29 cases); index 1% high and 3% (34 cases); dielectric constant κ 3% low and 37% (76 cases); Tauc gap 13% low and 23% (31 cases, and 1 with no value). Over amorphous materials of all sorts, they were 1% high and 2% for 50 bond lengths, and 1% high and 13% for 53 coordination numbers. No formation energy or thermal conductivity was compared. Those cases had ε∞ from VASP's finite field at one k-point, so the index and κ with our DFT code's ε∞ haven't been compared with measurements.", "properties": {"density": {"bar": "met", "least_change_taken_as_resolved": "12%"}, "Young's modulus": {"bar": "missed, with an error in a change of 21% (23% among films), against a bar of 11% and 64% for predicting no change", "least_change_taken_as_resolved": "26%"}, "refractive index": {"bar": "missed, with an error in a change of 4.1% among films, against a bar of 3.5% and 19% for predicting no change", "least_change_taken_as_resolved": "7%"}, "dielectric constant κ": {"bar": "missed, with an error in a change of 37% (45% among films), against a bar of 15% and 90% for predicting no change", "least_change_taken_as_resolved": "57%"}, "mean bond length": {"bar": "missed, with an error in a change of 2.7% among films, against a bar of 2% and 22% for predicting no change", "least_change_taken_as_resolved": "4%"}, "mean coordination number": {"bar": "missed, with an error in a change of 13% (15% among films), against a bar of 10% and 69% for predicting no change", "least_change_taken_as_resolved": "17%"}}}, "atoms_in_the_cell": {"Ga": 27, "In": 3, "O": 58, "Sn": 3, "Zn": 7}, "density_g_per_cm3": 5.613, "youngs_modulus_gpa": 87.465, "mean_coordination": 4.625, "mean_bond_length_angstrom": 1.937, "formation_energy_ev_per_atom": -1.894, "static_dielectric_constant": 14.766, "refractive_index": 1.992, "bulk_modulus_gpa": 84.001, "shear_modulus_gpa": 32.969, "electronic_dielectric_constant": 3.831, "hse06_gap_between_levels_at_gamma_ev": 2.837, "failures": [], "structure_from_the_learned_potential": {"cubic_cell_side_angstrom": 10.569, "positions_angstrom": {"Ga": [[5.874, 5.657, 7.011], [4.24, 7.914, 7.412], [6.182, 10.56, 7.495], [5.805, 0.396, 4.603], [7.091, 9.66, 10.316], [2.727, 2.698, 3.331], [0.881, 6.891, 3.37], [4.726, 4.257, 1.732], [1.298, 10.123, 3.545], [1.439, 1.155, 1.132], [3.057, 10.544, 6.282], [5.892, 3.616, 4.674], [1.147, 4.394, 0.511], [1.294, 6.897, 8.732], [8.678, 4.372, 9.361], [4.709, 9.398, 1.755], [3.703, 7.605, 4.479], [9.167, 2.625, 1.327], [2.667, 4.632, 5.258], [0.266, 1.461, 5.836], [7.566, 5.127, 3.049], [8.85, 9.875, 5.754], [8.16, 7.812, 7.974], [6.677, 7.731, 2.686], [0.805, 4.088, 7.732], [3.212, 9.766, 9.373], [1.534, 1.551, 8.847]], "In": [[8.845, 6.397, 5.468], [9.525, 6.942, 0.693], [2.878, 6.991, 0.896]], "O": [[7.453, 9.438, 8.497], [2.71, 8.052, 8.472], [7.757, 4.453, 4.888], [8.141, 6.952, 9.593], [5.993, 8.398, 0.601], [5.724, 4.749, 3.196], [7.58, 6.286, 7.089], [3.689, 8.914, 5.806], [4.706, 0.902, 6.195], [2.368, 0.116, 7.948], [3.963, 3.279, 4.668], [6.945, 10.077, 5.807], [4.463, 2.871, 8.913], [6.826, 4.572, 9.45], [4.771, 7.871, 2.927], [7.379, 6.341, 1.476], [0.399, 7.905, 9.981], [7.241, 9.438, 2.972], [4.957, 0.197, 2.936], [8.366, 2.652, 10.204], [0.454, 10.246, 1.733], [9.36, 3.581, 7.82], [1.172, 2.356, 7.152], [6.542, 1.987, 4.123], [9.229, 8.234, 6.525], [1.461, 3.496, 4.383], [0.476, 2.755, 1.314], [8.451, 1.123, 2.032], [8.747, 9.261, 0.451], [5.811, 3.906, 6.531], [1.507, 3.401, 9.416], [2.56, 0.814, 10.303], [2.323, 1.019, 2.759], [3.004, 3.663, 1.754], [2.629, 6.135, 4.252], [5.902, 3.005, 1.126], [9.91, 7.813, 2.521], [1.658, 0.407, 5.193], [2.804, 4.405, 7.073], [7.481, 6.778, 3.98], [4.622, 5.777, 0.671], [9.999, 5.055, 10.439], [4.722, 6.72, 6.01], [2.027, 8.426, 3.494], [5.21, 6.592, 8.538], [3.338, 8.975, 0.571], [6.975, 1.565, 8.109], [9.583, 0.527, 6.88], [6.122, 0.581, 0.145], [9.62, 2.405, 4.917], [0.385, 5.862, 7.571], [2.245, 5.72, 9.908], [4.827, 9.538, 8.323], [9.94, 10.028, 4.237], [8.954, 4.132, 2.371], [1.258, 5.989, 1.728], [10.514, 0.896, 9.594], [10.479, 5.789, 4.482]], "Sn": [[6.236, 2.482, 9.792], [9.113, 9.794, 2.402], [6.282, 6.413, 10.277]], "Zn": [[10.473, 9.695, 10.108], [4.266, 2.778, 6.94], [9.005, 1.496, 8.494], [3.368, 4.396, 9.084], [6.486, 1.379, 2.129], [10.21, 3.911, 3.869], [8.393, 3.183, 6.151]]}}, "structure_relaxed_by_dft": {"cubic_cell_side_angstrom": 10.55, "positions_angstrom": {"Ga": [[5.864, 5.629, 7.017], [4.239, 7.897, 7.395], [6.174, 0.006, 7.469], [5.837, 0.349, 4.565], [7.07, 9.657, 10.288], [2.715, 2.663, 3.322], [0.875, 6.867, 3.372], [4.703, 4.258, 1.742], [1.308, 10.097, 3.513], [1.423, 1.155, 1.093], [3.072, 10.53, 6.246], [5.883, 3.595, 4.676], [1.149, 4.383, 0.513], [1.276, 6.901, 8.702], [8.654, 4.39, 9.319], [4.68, 9.384, 1.743], [3.7, 7.569, 4.47], [9.141, 2.632, 1.31], [2.648, 4.602, 5.243], [0.279, 1.464, 5.801], [7.549, 5.131, 3.07], [8.862, 9.848, 5.762], [8.182, 7.808, 7.983], [6.663, 7.721, 2.72], [0.789, 4.09, 7.714], [3.211, 9.758, 9.35], [1.554, 1.561, 8.815]], "In": [[8.859, 6.353, 5.508], [9.509, 6.91, 0.719], [2.859, 6.982, 0.903]], "O": [[7.468, 9.442, 8.477], [2.691, 8.057, 8.432], [7.747, 4.436, 4.897], [8.126, 6.933, 9.598], [5.964, 8.397, 0.586], [5.698, 4.754, 3.213], [7.563, 6.286, 7.103], [3.714, 8.899, 5.779], [4.732, 0.894, 6.184], [2.381, 0.129, 7.911], [3.95, 3.247, 4.668], [6.958, 10.032, 5.8], [4.441, 2.874, 8.899], [6.793, 4.578, 9.428], [4.764, 7.852, 2.921], [7.347, 6.346, 1.494], [0.377, 7.887, 9.968], [7.217, 9.443, 3.006], [4.936, 0.211, 2.915], [8.343, 2.655, 10.165], [0.44, 10.224, 1.711], [9.344, 3.58, 7.788], [1.183, 2.366, 7.118], [6.549, 1.972, 4.118], [9.258, 8.209, 6.531], [1.439, 3.441, 4.391], [0.468, 2.755, 1.328], [8.428, 1.126, 2.02], [8.713, 9.243, 0.469], [5.807, 3.874, 6.54], [1.5, 3.407, 9.395], [2.594, 0.827, 10.276], [2.334, 0.993, 2.714], [2.975, 3.667, 1.755], [2.62, 6.099, 4.222], [5.896, 3.023, 1.122], [9.885, 7.806, 2.535], [1.678, 0.414, 5.156], [2.795, 4.42, 7.068], [7.502, 6.784, 4.013], [4.599, 5.778, 0.679], [9.977, 5.042, 10.416], [4.71, 6.679, 5.991], [2.04, 8.397, 3.466], [5.177, 6.578, 8.536], [3.301, 8.961, 0.569], [6.979, 1.589, 8.07], [9.596, 0.526, 6.888], [6.103, 0.605, 0.125], [9.569, 2.365, 4.89], [0.349, 5.868, 7.535], [2.237, 5.73, 9.884], [4.838, 9.516, 8.319], [9.94, 10.014, 4.23], [8.924, 4.139, 2.357], [1.233, 5.976, 1.718], [10.522, 0.907, 9.611], [10.468, 5.75, 4.483]], "Sn": [[6.221, 2.497, 9.762], [9.087, 9.787, 2.408], [6.257, 6.418, 10.272]], "Zn": [[10.45, 9.679, 10.129], [4.245, 2.757, 6.926], [9.003, 1.489, 8.496], [3.376, 4.429, 9.052], [6.462, 1.397, 2.117], [10.175, 3.877, 3.855], [8.337, 3.108, 6.147]]}}, "run_times": ["r²SCAN response to a field in our DFT code, 4 runs (98 to 101 atoms): 25 to 32 s each on one H100."]}